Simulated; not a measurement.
{"formula": "La6Co2Ir", "space_group": "P-31m", "property": "plasma frequency and Fermi velocity", "method": {"name": "r²SCAN+rVV10", "program": "The DFT code and BoltzTraP2 26.3.1", "known_error": "In our tests on 28 metals, its plasma frequencies missed the measured ones by 13% in the median and were mostly too high, most of all in the magnets Fe and FeSn, at 1.7 and 2.6 times the measured."}, "notes": ["BoltzTraP2 interpolated the bands from 116 irreducible k-points. The sums over the Fermi surface are at 300 K, without spin–orbit coupling. The plasma frequency is Drude's, unscreened. All electrons are taken to have one mean free path λ, which isn't calculated. Correlations that make electrons heavier are left out.", "These are the figures of the magnetic order that is given, and can change much with that order.", "The remaining notes are on the crystal's structure and ground state.", "r²SCAN puts the magnetic metals Cr, Fe and Co too low in energy beside many of their compounds, so one that has been made can seem unstable, most of all where that element is among its competing phases."], "caution": "The crystal's structure or ground state is in some doubt; see the notes after the results.", "values": {"plasma_frequency_eV": 3.44, "rms_fermi_velocity_1e5_m_per_s": 4.27, "resistivity_times_mean_free_path_1e-16_ohm_m2": 18.9, "lowest_plasma_frequency_eV": 3.29, "highest_plasma_frequency_eV": 3.52, "resistivity_times_mean_free_path_along_best_axis_1e-16_ohm_m2": 18.7, "resistivity_times_mean_free_path_along_worst_axis_1e-16_ohm_m2": 19.2, "spin_polarisation_of_current_percent": 1}, "structure": {"cell": {"a": 7.095, "c": 6.557}, "sites": [["La", "6k", 0.3433, 0, 0.2244], ["Co", "2c", "1/3", "2/3", 0], ["Ir", "1a", 0, 0, 0]], "relaxed_in": "r²SCAN+rVV10", "starting_structure": "a calculated one from the Alexandria database"}, "ground_state": {"method": "r²SCAN+rVV10", "program": "dft", "energy_above_hull_meV_per_atom": 118, "magnetic_order": "ferromagnetic", "kind_of_order_is_decided_in_this_method": false}, "notes_on_the_results": {"notes": ["The plasma frequency is 3.52 eV in the ab plane and 3.29 along c, with a root mean square of 3.44.", "The resistivity times λ is 18.7 × 10⁻¹⁶ Ω m² in the ab plane and 19.2 along c, with a harmonic mean of 18.9.", "The mean plasma frequency is 2.45 eV for the majority spin and 2.42 eV for the minority spin, which add in squares. In these sums the two spins have 0.43 and 0.36 states per eV and atom, with root-mean-square velocities of 4.09 and 4.48 × 10⁵ m/s. With one relaxation time, the current's spin polarisation is 1%, in favour of the majority spin.", "The remaining notes are on the crystal's structure and ground state.", "The magnetic order is undecided, since no order with opposed spins was tried. DFT often gives a metal weak moments that the real one lacks, so this one's may not be real."]}, "run_times": {"this_property": ["r²SCAN+rVV10 single point with band energies, 3 runs (9 atoms, 392 k-points, spin-polarised): from 32 s (bands at 44 k-points) to 72 s (bands at 320 k-points) on 16 vCPUs (AMD EPYC), summing to 2.4 min.", "BoltzTraP2, band interpolation and Boltzmann transport, 2 runs (9 atoms, 16 bands): 6 s (44 irreducible k-points) and 6 s (116 irreducible k-points) on 4 vCPUs (AMD EPYC).", "Together these used 39 vCPU-minutes."]}}